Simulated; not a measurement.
{"formula": "CsTl2AcBr6", "space_group": "R3", "property": "spin–orbit splittings at the band edges", "method": {"name": "r²SCAN with spin–orbit coupling", "program": "dft", "known_error": "In our tests on 11 semiconductors with no atom heavier than tellurium, r²SCAN's split-off energies were typically 5% under the measured ones (in Carrier and Wei, arXiv:cond-mat/0403409), while its gaps are usually too narrow, and its spin splittings have had only one test against measurement (Sakano et al., arXiv:1205.3005)."}, "notes": ["The bands, and so the gap, were made self-consistent with spin–orbit coupling, with no atom moved.", "The ground state's gap with the coupling is from another run, whose band edges were sought in another way.", "Coordinates of k are in the reciprocal axes of the conventional cell.", "The remaining notes are on the crystal's structure and ground state.", "Without spin–orbit coupling, the gap in r²SCAN+rVV10 of a halide of Tl or Pb is typically about 10% too narrow.", "With spin–orbit coupling a gap in r²SCAN+rVV10 is usually too narrow, so it needn't be nearer the real one than the gap without."], "caution": "The crystal's structure or ground state is in some doubt; see the notes after the results.", "values": {"r²SCAN_gap_without_the_coupling_eV": 4.2, "r²SCAN_gap_with_the_coupling_eV": 3.71, "valence_top_at": "near k = (0.02, 0, 0.02)", "conduction_bottom_at": "near k = (0.44, −0.28, 0.91)", "valence_spin_splitting_meV": 5, "valence_spin_splitting_coefficient_α_eV_Å": 0.13, "conduction_spin_splitting_meV": 280, "conduction_spin_splitting_coefficient_α_eV_Å": 1.1}, "structure": {"cell": {"a": 8.459, "c": 20.473}, "sites": [["Cs", "3a", 0, 0, 0], ["Tl", "3a", 0, 0, 0.219], ["Tl", "3a", 0, 0, 0.7399], ["Ac", "3a", 0, 0, 0.5266], ["Br", "9b", 0.0429, 0.7071, 0.1211], ["Br", "9b", 0.0882, 0.3758, 0.292]], "relaxed_in": "r²SCAN+rVV10", "starting_structure": "a calculated one from the Alexandria database"}, "ground_state": {"method": "r²SCAN+rVV10", "program": "dft", "energy_above_hull_meV_per_atom": 90, "magnetic_order": "none"}, "notes_on_the_results": {"notes": ["Without the coupling, neither edge is a threefold level that lies clear of the other bands, so no split-off energy is given.", "Spins at the valence edge: the band's two branches lie 5.0 meV apart. The edge lies 0.019 Å⁻¹ from Γ, where time reversal makes them meet, and 1.3 meV higher than the band there. Near Γ they part by 2αk, with a linear coefficient α of 0.13 eV Å across [0 0 1] and 0.11 along it. The spins mix Rashba's pattern with a radial one. Their component along any one axis makes up at most 36% of their squared length, with each direction of k weighted by its splitting squared. Rashba's pattern makes up 39% of the spins' squared length, with the same weights.", "Spins at the conduction edge: the band's two branches lie 285 meV apart. The edge lies 0.170 Å⁻¹ from the zone-boundary point k = (0, 0.5, 1), where time reversal makes them meet, and 93 meV lower than the band there. Near that point they part by 2αk, with a linear coefficient α of 1.09 eV Å roughly along [3 2 0], 0.43 roughly along [1 −3 −1], and 0.25 at right angles to both. The spins keep mostly to one axis, roughly along [3 2 1]. Their component along it makes up 94% of their squared length, with each direction of k weighted by its splitting squared. The points that are equivalent to it, or nearly, have other axes, and over them all the share is 36%. Rashba's pattern makes up 39% of the spins' squared length, with the same weights.", "The remaining notes are on the crystal's structure and ground state.", "The crystal's relaxation moved far from the starting structure."]}, "run_times": {"this_property": ["r²SCAN single point, 2 runs (10 atoms): 20 s (3×3×3 k-mesh) and 44 s (98 k-points) on 4 vCPUs (Intel Xeon).", "r²SCAN single point with band energies, 5 runs (10 atoms, 3×3×3 k-mesh): from 31 s (bands at 8 k-points) to 91 s (bands at 48 k-points) on 4 vCPUs (Intel Xeon), summing to 4.8 min.", "r²SCAN+SOC single point with band energies (10 atoms, 3×3×3 k-mesh, with a search for the band edges over many further k-points): 7.5 min on 16 vCPUs (Intel Xeon).", "Together these used 2.4 vCPU-hours."]}}